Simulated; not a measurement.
{"formula": "Sr2NiNpS5", "space_group": "Cmc2_1", "property": "effective masses", "method": {"name": "r²SCAN without spin–orbit coupling or phonons, as the bare bands' conductivity masses, averaged over each edge's carriers at 300 K", "program": "The DFT code and BoltzTraP2 26.3.1", "known_error": "We have no test on magnets or on bands as narrow as its electrons', whose masses depend strongly on the functional, and whose real carriers often hop as small polarons."}, "notes": ["A carrier's mass is the harmonic mean over directions.", "The distance to the next band is the least at one k-point, among the states within 0.1 eV of the edge.", "The masses are averaged over magnetic domains.", "The moments are held in their order, which a real crystal may have lost at 300 K. Another order, even of nearly the same energy, can halve or double a heavy mass.", "In reality an actinide's 5f bands are much changed by spin–orbit coupling and by correlation, which are left out, so the figures for any edge that is made of them are only a rough guide.", "The remaining notes are on the crystal's structure and ground state.", "A partly filled 5f shell has several states in r²SCAN, and a calculation can end in one that is up to 0.1 eV per atom above the lowest, with another gap and another ranking of the magnetic orders.", "The ground state's moments on neptunium are the spins alone, without the orbital moments that spin–orbit coupling brings. The real moments on neptunium, and their order, may be quite different, or they may vanish.", "r²SCAN puts the filled 5f levels of neptunium too high and the empty ones too low, so the real gap may be much wider than r²SCAN's.", "r²SCAN can choose the wrong magnetic order, or give one to a crystal that really has none."], "caution": "Some of these results are doubtful; see the notes after them.", "values": {"electron_mass_mₑ": 12, "electron_masses_by_direction_mₑ": {"along b": 9.7, "along a": 11, "along c": 18}, "electron_density_of_states_mass_mₑ": 8.1, "effective_density_of_conduction_states_at_300_K_per_cm3": 5.8e+20, "distance_to_the_next_conduction_band_of_its_spin_eV": 0.0, "hole_mass_mₑ": 1.0, "hole_masses_by_direction_mₑ": {"along a": 0.41, "along c": 2.1, "along b": 33}, "hole_density_of_states_mass_mₑ": 2.0, "effective_density_of_valence_states_at_300_K_per_cm3": 7e+19, "distance_to_the_next_valence_band_of_its_spin_eV": 0.03}, "structure": {"cell": {"a": 4.072, "b": 17.055, "c": 12.298}, "sites": [["Sr", "4a", 0, 0.1171, 0], ["Sr", "4a", 0, 0.1118, 0.3537], ["Ni", "4a", 0, 0.4438, 0.0999], ["Np", "4a", 0, 0.197, 0.6889], ["S", "4a", 0, 0.0397, 0.6771], ["S", "4a", 0, 0.2984, 0.3366], ["S", "4a", 0, 0.314, 0.0398], ["S", "4a", 0, 0.3509, 0.6772], ["S", "4a", 0, 0.5002, 0.9351]], "relaxed_in": "r²SCAN", "starting_structure": "a calculated one from the Alexandria database"}, "ground_state": {"method": "r²SCAN", "program": "dft", "energy_above_hull_meV_per_atom": 34, "magnetic_order": "antiferromagnetic"}, "notes_on_the_results": {"notes": ["The gap of these bands, 0.54 eV, is well under HSE06's, 1.92, so their edges may be other states than the real ones, or have other shapes.", "The real crystal may be a metal, without these band edges.", "The magnetic cell is twice as large as the crystal's primitive cell. That folds the bands, so the next band can be the same one, brought from another wavevector.", "The remaining notes are on the crystal's structure and ground state.", "The ground state's band edges weren't searched for again with spin–orbit coupling, so its gap with that may be too wide."]}, "run_times": {"this_property": ["r²SCAN single point with band energies, 7 runs (36 atoms, 48 k-points, spin-polarised): from 7.5 min (bands at 26 k-points) to 31 min (bands at 254 k-points) on 16 vCPUs (Intel Xeon), summing to 2.4 h.", "BoltzTraP2, band interpolation and Boltzmann transport (36 atoms, 18 bands, 411 irreducible k-points): 5 s on 4 vCPUs (AMD EPYC).", "Together these used 38 vCPU-hours."]}}